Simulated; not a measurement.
{"formula": "CrCoAs2", "space_group": "P-3m1", "property": "plasma frequency and Fermi velocity", "method": {"name": "r²SCAN", "program": "The DFT code and BoltzTraP2 26.3.1", "known_error": "In our tests on 28 metals, its plasma frequencies missed the measured ones by 13% in the median and were mostly too high, most of all in the magnets Fe and FeSn, at 1.7 and 2.6 times the measured."}, "notes": ["BoltzTraP2 interpolated the bands from 907 irreducible k-points. The sums over the Fermi surface are at 300 K, without spin–orbit coupling. The plasma frequency is Drude's, unscreened. All electrons are taken to have one mean free path λ, which isn't calculated. Correlations that make electrons heavier are left out.", "These are the figures of the magnetic order that is given, and can change much with that order.", "The remaining notes are on the crystal's structure and ground state.", "r²SCAN puts the magnetic metals Cr, Fe and Co too low in energy beside many of their compounds, so one that has been made can seem unstable, most of all where that element is among its competing phases.", "r²SCAN can give a metal moments that are too large, or that the real one lacks, and can choose the wrong order."], "structure": {"cell": {"a": 3.652, "c": 5.22}, "sites": [["Cr", "1a", 0, 0, 0], ["Co", "1b", 0, 0, 0.5], ["As", "2d", "1/3", "2/3", 0.2765]], "relaxed_in": "r²SCAN", "starting_structure": "a calculated one from the Open Quantum Materials Database"}, "values": {"plasma_frequency_eV": 4.68, "rms_fermi_velocity_1e5_m_per_s": 5.71, "resistivity_times_mean_free_path_1e-16_ohm_m2": 13.4, "lowest_plasma_frequency_eV": 4.11, "highest_plasma_frequency_eV": 4.95, "resistivity_times_mean_free_path_along_best_axis_1e-16_ohm_m2": 11.8, "resistivity_times_mean_free_path_along_worst_axis_1e-16_ohm_m2": 18.2, "spin_polarisation_of_current_percent": 52}, "ground_state": {"method": "r²SCAN", "program": "dft", "energy_above_hull_meV_per_atom": 14, "magnetic_order": "ferromagnetic"}, "notes_on_the_results": {"notes": ["The plasma frequency is 4.95 eV in the ab plane and 4.11 along c, with a root mean square of 4.68.", "The resistivity times λ is 11.8 × 10⁻¹⁶ Ω m² in the ab plane and 18.2 along c, with a harmonic mean of 13.4.", "The mean plasma frequency is 4.08 eV for the majority spin and 2.30 eV for the minority spin, which add in squares. In these sums the two spins have 0.31 and 0.08 states per eV and atom, with root-mean-square velocities of 5.56 and 6.29 × 10⁵ m/s. With one relaxation time, the current's spin polarisation is 52%, in favour of the majority spin.", "The remaining notes are on the crystal's structure and ground state.", "The crystal's relaxation began in space group P2_1/m with 8 atoms in the primitive cell, and ended within 0.03 Å of the higher symmetry of space group P-3m1."]}, "run_times": {"this_property": ["r²SCAN single point with band energies, 3 runs (4 atoms, 3,456 k-points, spin-polarised): from 30 s (bands at 320 k-points) to 61 s (bands at 352 k-points) on 16 vCPUs (Intel Xeon), summing to 2.2 min.", "BoltzTraP2, band interpolation and Boltzmann transport, 2 runs (4 atoms, 7 bands): 9 s (352 irreducible k-points) and 11 s (907 irreducible k-points) on 4 vCPUs (AMD EPYC).", "Together these used 37 vCPU-minutes."]}}